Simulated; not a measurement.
{"material": "amorphous Mg₀.₆Ga₀.₄O₁.₂ on GaSb", "family": "amorphous insulators on silicon, germanium and other cubic channels", "design": {"channel": "GaSb", "host": "Mg", "guest": "Ga", "share": 0.4, "nitrogen": 0}, "what": "one periodic stack of amorphous Mg₀.₆Ga₀.₄O₁.₂ and GaSb(001), with two interfaces", "formula": "Ga84Mg54O120Sb40", "method": "A stack is periodic, with two abrupt interfaces on GaSb(001), and has no native oxide, interlayer, hydrogen or fixed charge. Both of the channel's faces end in Ga. The insulator has just enough extra anions to take the electrons of the faces' cut bonds. The insulator was melted and quenched between the faces by the learned potential PET-MAD, with every mass set to 25 u, under restraints that keep the channel whole, its back bonds free of anions, the anions apart and the film unpolarised. Then r²SCAN relaxed it for up to about eight steps at one k-point, with the channel's inner planes held, and lined up the two sides by the potentials at their atoms. The insulator's edges are medians over 6 cells of the glass alone, which PET-MAD quenched and r²SCAN relaxed. They are from PBE0 with 1/ε∞ of exact exchange, in one snapshot of PET-MAD's zero-point and 300 K vibrations. The channel's edges are HSE06's at r²SCAN's lattice, with the valence edge raised as spin–orbit coupling raises r²SCAN's. The code is our DFT code, but for the channel's lattice and spin–orbit shift and the glass's ε∞, which are VASP's.", "check_against_measurements": {"summary": "This method failed its check, against internal photoemission from one group on 12 channels and photoemission from seven groups on silicon. Between channels, a change in the insulator's conduction edge over the channel's valence edge was 0.68 eV off (root mean square), where 0.5 was allowed and predicting no change gives 0.70. A change of insulator was 0.69 eV off for electrons, against 0.64, and 0.87 for holes, against 0.92. Without silica, both were about twice as far off as predicting no change. Against internal photoemission, the conduction edges of insulators other than silica lay 0.5 eV too low on silicon, on average, and 0.5 eV too high on germanium. Barriers for holes were 0.7 eV too high on average, and Al₂O₃'s and HfO₂'s on silicon 0.9 to 2.3 eV too high. Nine of the alloy channels weren't compared, SiGe among them. The channel's gap, which the barrier for electrons subtracts, is unchecked, as are the density, the permittivity and the bonds.", "properties": {}}, "caveats": ["The potential feels no long-range field, and it sets where the ions near the interface end up, and so the interface's dipole. Melting eight pairs again in r²SCAN moved their mean barriers by up to 0.7 eV, and the standard errors leave that out.", "A stack has a gap if r²SCAN gives it over 0.3 eV at its one k-point. The others are averaged in, and the mean is unsound if they are the majority.", "By our own rule, a cell is partly crystallised if its cations' strongest Bragg peak is over half a perfect crystal's. Glassy ones have 0.15 to 0.4 of it, and some lie between.", "The hybrid's gaps of these glasses can miss those of real films by about 2 eV either way. Silica's is 9.9 eV against a measured 8.9 (Afanas'ev and Stesmans, 2000)."], "this_stack": {"electron_barrier_ev": 1.019, "hole_barrier_ev": 3.779, "r2scan_gap_at_one_k_point_ev": 1.042}, "mean_of_all_stacks": {"electron_barrier_ev": 0.905, "hole_barrier_ev": 3.893, "percent_with_a_gap": 100.0}, "partly_crystallised": false, "strongest_bragg_peak_of_the_cations": 0.154, "mean_atom_of_the_channel_faces": {"bonds_to_insulator_anions": 1.938, "bonds_to_insulator_cations": 0.062, "bonds_along_the_face": 0.0, "share_with_under_four_bonds": 0.062}, "largest_force_left_ev_angstrom": 0.088, "quench_ps": 14.4, "structure_from_learned_potential": {"lattice_angstrom": [[12.272, 0.0, 0.0], [0.0, 12.272, 0.0], [0.0, 0.0, 35.208]], "sites_fractional": [["Ga", 0.0341, 0.0245, 0.4374], ["Ga", 0.1943, 0.2471, 0.4471], ["Ga", 0.0329, 0.5437, 0.4347], ["Ga", 0.2305, 0.7489, 0.4351], ["Ga", 0.533, 0.0453, 0.4449], ["Ga", 0.7337, 0.2402, 0.4428], ["Ga", 0.5154, 0.5075, 0.4296], ["Ga", 0.7077, 0.7192, 0.4376], ["Sb", 0.1235, 0.3834, 0.3933], ["Sb", 0.3697, 0.1383, 0.4022], ["Sb", 0.1247, 0.8814, 0.3889], ["Sb", 0.3747, 0.6327, 0.3933], ["Sb", 0.6369, 0.3729, 0.3903], ["Sb", 0.8744, 0.1256, 0.3984], ["Sb", 0.619, 0.8824, 0.3959], ["Sb", 0.8718, 0.6334, 0.3943], ["Ga", 0.9968, 0.2512, 0.3508], ["Ga", 0.2604, 0.0078, 0.3512], ["Ga", 0.9985, 0.7535, 0.3485], ["Ga", 0.2553, 0.502, 0.3493], ["Ga", 0.4967, 0.2468, 0.3516], ["Ga", 0.7514, 0.9986, 0.351], ["Ga", 0.5005, 0.7563, 0.3495], ["Ga", 0.757, 0.5033, 0.3485], ["Sb", 0.125, 0.125, 0.305], ["Sb", 0.375, 0.375, 0.305], ["Sb", 0.125, 0.625, 0.305], ["Sb", 0.375, 0.875, 0.305], ["Sb", 0.625, 0.125, 0.305], ["Sb", 0.875, 0.375, 0.305], ["Sb", 0.625, 0.625, 0.305], ["Sb", 0.875, 0.875, 0.305], ["Ga", 0.0, 0.0, 0.2614], ["Ga", 0.25, 0.25, 0.2614], ["Ga", 0.0, 0.5, 0.2614], ["Ga", 0.25, 0.75, 0.2614], ["Ga", 0.5, 0.0, 0.2614], ["Ga", 0.75, 0.25, 0.2614], ["Ga", 0.5, 0.5, 0.2614], ["Ga", 0.75, 0.75, 0.2614], ["Sb", 0.125, 0.375, 0.2179], ["Sb", 0.375, 0.125, 0.2179], ["Sb", 0.125, 0.875, 0.2179], ["Sb", 0.375, 0.625, 0.2179], ["Sb", 0.625, 0.375, 0.2179], ["Sb", 0.875, 0.125, 0.2179], ["Sb", 0.625, 0.875, 0.2179], ["Sb", 0.875, 0.625, 0.2179], ["Ga", 0.0, 0.25, 0.1743], ["Ga", 0.25, 0.0, 0.1743], ["Ga", 0.0, 0.75, 0.1743], ["Ga", 0.25, 0.5, 0.1743], ["Ga", 0.5, 0.25, 0.1743], ["Ga", 0.75, 0.0, 0.1743], ["Ga", 0.5, 0.75, 0.1743], ["Ga", 0.75, 0.5, 0.1743], ["Sb", 0.125, 0.125, 0.1307], ["Sb", 0.375, 0.375, 0.1307], ["Sb", 0.125, 0.625, 0.1307], ["Sb", 0.375, 0.875, 0.1307], ["Sb", 0.625, 0.125, 0.1307], ["Sb", 0.875, 0.375, 0.1307], ["Sb", 0.625, 0.625, 0.1307], ["Sb", 0.875, 0.875, 0.1307], ["Ga", 0.001, 0.0038, 0.0873], ["Ga", 0.2431, 0.2578, 0.0865], ["Ga", 0.0049, 0.4971, 0.0863], ["Ga", 0.2506, 0.7494, 0.0891], ["Ga", 0.508, 0.9956, 0.085], ["Ga", 0.7551, 0.2443, 0.0858], ["Ga", 0.5065, 0.4952, 0.0877], ["Ga", 0.7411, 0.7611, 0.0876], ["Sb", 0.1358, 0.3869, 0.0378], ["Sb", 0.3819, 0.1398, 0.0454], ["Sb", 0.1362, 0.8822, 0.0449], ["Sb", 0.3863, 0.635, 0.0491], ["Sb", 0.6395, 0.3797, 0.0433], ["Sb", 0.895, 0.1344, 0.0408], ["Sb", 0.6422, 0.8907, 0.0368], ["Sb", 0.8746, 0.6336, 0.0506], ["Ga", 0.9959, 0.282, 0.9924], ["Ga", 0.2839, 0.9906, 0.0052], ["Ga", 0.9874, 0.7713, 0.0089], ["Ga", 0.2918, 0.506, 0.0003], ["Ga", 0.4886, 0.2845, 0.0016], ["Ga", 0.8273, 0.9926, 0.99], ["Ga", 0.5216, 0.7386, 0.003], ["Ga", 0.7301, 0.5442, 0.0033], ["O", 0.593, 0.6047, 0.9889], ["Mg", 0.3358, 0.411, 0.4995], ["O", 0.5866, 0.0479, 0.7123], ["Mg", 0.1656, 0.9307, 0.5008], ["O", 0.7733, 0.697, 0.5913], ["O", 0.0418, 0.6874, 0.6109], ["O", 0.5361, 0.211, 0.9578], ["Mg", 0.8553, 0.7979, 0.7265], ["O", 0.2345, 0.2204, 0.7427], ["Mg", 0.7283, 0.0348, 0.9031], ["Mg", 0.8024, 0.0935, 0.7391], ["Ga", 0.9721, 0.5855, 0.8703], ["Ga", 0.5975, 0.3095, 0.9234], ["Ga", 0.5934, 0.561, 0.7543], ["Mg", 0.2457, 0.9643, 0.9107], ["Mg", 0.8828, 0.5208, 0.7406], ["O", 0.951, 0.7225, 0.5233], ["O", 0.3105, 0.6566, 0.7613], ["Ga", 0.8152, 0.8158, 0.8705], ["O", 0.2748, 0.7018, 0.6053], ["O", 0.0643, 0.2582, 0.7962], ["O", 0.7859, 0.79, 0.8199], ["Mg", 0.7714, 0.416, 0.8615], ["Ga", 0.664, 0.8059, 0.7881], ["O", 0.8854, 0.4193, 0.7013], ["O", 0.8349, 0.9629, 0.8658], ["Mg", 0.252, 0.5607, 0.5758], ["O", 0.9303, 0.362, 0.543], ["Ga", 0.9764, 0.2987, 0.8342], ["Mg", 0.5635, 0.9954, 0.8504], ["O", 0.8737, 0.3631, 0.9812], ["O", 0.5212, 0.6672, 0.6087], ["Mg", 0.464, 0.3211, 0.7806], ["O", 0.68, 0.1953, 0.5847], ["Mg", 0.7949, 0.7131, 0.5347], ["Mg", 0.0753, 0.4014, 0.5171], ["O", 0.4553, 0.4188, 0.465], ["O", 0.7232, 0.4782, 0.7675], ["Ga", 0.6348, 0.5628, 0.5085], ["O", 0.4078, 0.5171, 0.6563], ["O", 0.6302, 0.8547, 0.6615], ["O", 0.3324, 0.8655, 0.8064], ["Mg", 0.1933, 0.1932, 0.921], ["O", 0.0629, 0.9215, 0.828], ["O", 0.3801, 0.5763, 0.8392], ["O", 0.0807, 0.0226, 0.7371], ["Mg", 0.4388, 0.3481, 0.6621], ["Mg", 0.8983, 0.8482, 0.4925], ["O", 0.6122, 0.6934, 0.5337], ["O", 0.3593, 0.3071, 0.8234], ["O", 0.6077, 0.1718, 0.4634], ["O", 0.7536, 0.7823, 0.4811], ["O", 0.2097, 0.6461, 0.6794], ["Mg", 0.828, 0.118, 0.8368], ["O", 0.1333, 0.6435, 0.4571], ["O", 0.1881, 0.4657, 0.6176], ["Ga", 0.3501, 0.197, 0.8607], ["O", 0.4872, 0.8359, 0.7375], ["O", 0.1129, 0.593, 0.8911], ["O", 0.4982, 0.3696, 0.6077], ["Mg", 0.759, 0.61, 0.8086], ["O", 0.3817, 0.5185, 0.547], ["O", 0.9119, 0.5831, 0.8229], ["O", 0.881, 0.8538, 0.9828], ["Mg", 0.2777, 0.8489, 0.5723], ["Mg", 0.8235, 0.427, 0.6505], ["Mg", 0.8886, 0.6836, 0.6293], ["O", 0.6032, 0.6674, 0.7949], ["O", 0.5238, 0.9523, 0.487], ["O", 0.8504, 0.7772, 0.671], ["Ga", 0.8581, 0.4297, 0.5029], ["O", 0.4746, 0.7641, 0.9554], ["Ga", 0.338, 0.0186, 0.8096], ["Ga", 0.4692, 0.3961, 0.5582], ["Mg", 0.097, 0.6672, 0.511], ["O", 0.6912, 0.4461, 0.6198], ["Ga", 0.3513, 0.7984, 0.7576], ["Mg", 0.0931, 0.5197, 0.808], ["Ga", 0.6066, 0.2375, 0.8525], ["Ga", 0.2713, 0.903, 0.6837], ["Mg", 0.5345, 0.6189, 0.8503], ["O", 0.5908, 0.9328, 0.8003], ["O", 0.394, 0.835, 0.6656], ["O", 0.781, 0.5442, 0.5248], ["O", 0.1222, 0.535, 0.545], ["O", 0.9702, 0.8272, 0.7653], ["O", 0.8496, 0.9766, 0.7027], ["Mg", 0.1843, 0.5815, 0.7336], ["Ga", 0.9713, 0.6843, 0.7838], ["O", 0.4432, 0.086, 0.8394], ["Mg", 0.8839, 0.1373, 0.6218], ["O", 0.2613, 0.2058, 0.5881], ["O", 0.0585, 0.2197, 0.9511], ["O", 0.8795, 0.0661, 0.7879], ["O", 0.6769, 0.1069, 0.8538], ["Ga", 0.6022, 0.7738, 0.706], ["O", 0.3066, 0.2654, 0.6641], ["Ga", 0.6243, 0.0507, 0.5968], ["O", 0.1145, 0.0511, 0.9052], ["Mg", 0.3784, 0.4217, 0.8728], ["O", 0.7316, 0.756, 0.9098], ["Ga", 0.204, 0.3051, 0.7012], ["O", 0.702, 0.8389, 0.7392], ["O", 0.2498, 0.3254, 0.8929], ["O", 0.0169, 0.0713, 0.6479], ["Mg", 0.6356, 0.7781, 0.6005], ["O", 0.7082, 0.2928, 0.889], ["Mg", 0.3004, 0.1725, 0.537], ["Ga", 0.5311, 0.9753, 0.7541], ["O", 0.8351, 0.662, 0.7574], ["Mg", 0.193, 0.2996, 0.6232], ["O", 0.2316, 0.112, 0.8276], ["Ga", 0.593, 0.2011, 0.7108], ["Mg", 0.6405, 0.8727, 0.5191], ["Mg", 0.7776, 0.5345, 0.5827], ["O", 0.5937, 0.6267, 0.7077], ["Mg", 0.0166, 0.1422, 0.7652], ["O", 0.9815, 0.4693, 0.477], ["Mg", 0.877, 0.74, 0.9417], ["O", 0.4723, 0.7512, 0.8767], ["Mg", 0.569, 0.8174, 0.9148], ["O", 0.0976, 0.6903, 0.8194], ["O", 0.1359, 0.8659, 0.661], ["Ga", 0.3865, 0.9075, 0.5029], ["O", 0.4911, 0.2891, 0.8835], ["Ga", 0.863, 0.9767, 0.5718], ["Mg", 0.9719, 0.1152, 0.9198], ["O", 0.8676, 0.5006, 0.8977], ["O", 0.1287, 0.1211, 0.4597], ["O", 0.9005, 0.5244, 0.618], ["O", 0.4758, 0.4774, 0.7684], ["Mg", 0.9071, 0.9182, 0.8075], ["O", 0.7715, 0.3065, 0.4903], ["O", 0.2422, 0.9734, 0.6074], ["Mg", 0.3975, 0.6922, 0.643], ["O", 0.5929, 0.4297, 0.5296], ["O", 0.813, 0.5891, 0.9606], ["O", 0.0585, 0.4687, 0.9484], ["Mg", 0.3356, 0.1047, 0.6238], ["Mg", 0.7191, 0.5794, 0.9119], ["O", 0.2387, 0.8619, 0.7331], ["O", 0.4594, 0.2451, 0.7301], ["Mg", 0.4966, 0.9638, 0.666], ["O", 0.2247, 0.4578, 0.7878], ["Ga", 0.5102, 0.5096, 0.9563], ["O", 0.9872, 0.9144, 0.5928], ["O", 0.8321, 0.0592, 0.9436], ["O", 0.1572, 0.8053, 0.5383], ["O", 0.8273, 0.315, 0.8195], ["Ga", 0.0957, 0.7957, 0.857], ["Mg", 0.3376, 0.7522, 0.8461], ["O", 0.2316, 0.4485, 0.7078], ["O", 0.8509, 0.2711, 0.6453], ["Ga", 0.2583, 0.5115, 0.6616], ["O", 0.9501, 0.7469, 0.8841], ["O", 0.622, 0.5949, 0.4568], ["Ga", 0.3487, 0.1389, 0.723], ["O", 0.3346, 0.9727, 0.9588], ["O", 0.7765, 0.0048, 0.621], ["O", 0.2945, 0.0175, 0.5209], ["Mg", 0.5468, 0.306, 0.4908], ["Ga", 0.3503, 0.5369, 0.7899], ["Mg", 0.0252, 0.7852, 0.5663], ["Mg", 0.0413, 0.5259, 0.595], ["O", 0.4187, 0.2861, 0.5268], ["O", 0.9616, 0.1724, 0.8641], ["O", 0.2615, 0.601, 0.9592], ["O", 0.6011, 0.3058, 0.8074], ["O", 0.0385, 0.4248, 0.8519], ["Ga", 0.9904, 0.0398, 0.6974], ["O", 0.0174, 0.9369, 0.479], ["O", 0.3381, 0.0433, 0.6825], ["Mg", 0.1286, 0.4248, 0.8976], ["Ga", 0.9077, 0.4697, 0.9483], ["O", 0.8044, 0.8944, 0.5358], ["Mg", 0.55, 0.5242, 0.6289], ["O", 0.6138, 0.92, 0.5734], ["Ga", 0.946, 0.2908, 0.6858], ["O", 0.4149, 0.4168, 0.984], ["O", 0.6806, 0.5508, 0.8579], ["O", 0.0877, 0.2945, 0.669], ["O", 0.026, 0.7075, 0.9631], ["O", 0.2046, 0.3234, 0.4939], ["O", 0.2808, 0.8489, 0.4696], ["Ga", 0.1005, 0.9712, 0.6214], ["O", 0.59, 0.2857, 0.6683], ["O", 0.4436, 0.5375, 0.9113], ["Mg", 0.219, 0.2933, 0.7945], ["Ga", 0.1192, 0.6088, 0.9435], ["Ga", 0.1579, 0.7276, 0.6397], ["Mg", 0.4592, 0.0699, 0.9339], ["O", 0.5025, 0.0729, 0.6258], ["O", 0.3967, 0.044, 0.7618], ["Mg", 0.8226, 0.2383, 0.5437], ["Mg", 0.3762, 0.6811, 0.9227], ["O", 0.2273, 0.8158, 0.8836], ["O", 0.0376, 0.5688, 0.7567], ["O", 0.4035, 0.8111, 0.5419], ["Ga", 0.7792, 0.9056, 0.6615], ["O", 0.9346, 0.1754, 0.7187], ["O", 0.7105, 0.2239, 0.743], ["Mg", 0.0912, 0.0671, 0.8506], ["Mg", 0.114, 0.8949, 0.7663], ["O", 0.3294, 0.1154, 0.9052], ["O", 0.5767, 0.9764, 0.908], ["Ga", 0.6371, 0.3009, 0.6183], ["Ga", 0.725, 0.3312, 0.7793], ["O", 0.894, 0.1192, 0.5671], ["Mg", 0.4651, 0.6744, 0.5552], ["O", 0.6375, 0.4445, 0.9412]]}, "structure_after_r2scan": {"lattice_angstrom": [[12.272, 0.0, 0.0], [0.0, 12.272, 0.0], [0.0, 0.0, 35.208]], "sites_fractional": [["Ga", 0.0244, 0.0157, 0.436], ["Ga", 0.1933, 0.2363, 0.4423], ["Ga", 0.0251, 0.5359, 0.4306], ["Ga", 0.2241, 0.7385, 0.4331], ["Ga", 0.5267, 0.0318, 0.4452], ["Ga", 0.729, 0.2295, 0.4408], ["Ga", 0.5122, 0.4962, 0.4267], ["Ga", 0.7001, 0.7084, 0.4354], ["Sb", 0.1216, 0.379, 0.3909], ["Sb", 0.3673, 0.1311, 0.4023], ["Sb", 0.1224, 0.8775, 0.3883], ["Sb", 0.3723, 0.6263, 0.3929], ["Sb", 0.6359, 0.3649, 0.3888], ["Sb", 0.8688, 0.1184, 0.3969], ["Sb", 0.6153, 0.8774, 0.3955], ["Sb", 0.8673, 0.6318, 0.3927], ["Ga", 0.9929, 0.2478, 0.3503], ["Ga", 0.2575, 0.0044, 0.3506], ["Ga", 0.996, 0.7516, 0.3478], ["Ga", 0.2524, 0.4995, 0.3483], ["Ga", 0.4929, 0.2426, 0.351], ["Ga", 0.7473, 0.9942, 0.3502], ["Ga", 0.4965, 0.7528, 0.3492], ["Ga", 0.7548, 0.5002, 0.3479], ["Sb", 0.125, 0.125, 0.305], ["Sb", 0.375, 0.375, 0.305], ["Sb", 0.125, 0.625, 0.305], ["Sb", 0.375, 0.875, 0.305], ["Sb", 0.625, 0.125, 0.305], ["Sb", 0.875, 0.375, 0.305], ["Sb", 0.625, 0.625, 0.305], ["Sb", 0.875, 0.875, 0.305], ["Ga", 0.0, 0.0, 0.2614], ["Ga", 0.25, 0.25, 0.2614], ["Ga", 0.0, 0.5, 0.2614], ["Ga", 0.25, 0.75, 0.2614], ["Ga", 0.5, 0.0, 0.2614], ["Ga", 0.75, 0.25, 0.2614], ["Ga", 0.5, 0.5, 0.2614], ["Ga", 0.75, 0.75, 0.2614], ["Sb", 0.125, 0.375, 0.2179], ["Sb", 0.375, 0.125, 0.2179], ["Sb", 0.125, 0.875, 0.2179], ["Sb", 0.375, 0.625, 0.2179], ["Sb", 0.625, 0.375, 0.2179], ["Sb", 0.875, 0.125, 0.2179], ["Sb", 0.625, 0.875, 0.2179], ["Sb", 0.875, 0.625, 0.2179], ["Ga", 0.0, 0.25, 0.1743], ["Ga", 0.25, 0.0, 0.1743], ["Ga", 0.0, 0.75, 0.1743], ["Ga", 0.25, 0.5, 0.1743], ["Ga", 0.5, 0.25, 0.1743], ["Ga", 0.75, 0.0, 0.1743], ["Ga", 0.5, 0.75, 0.1743], ["Ga", 0.75, 0.5, 0.1743], ["Sb", 0.125, 0.125, 0.1307], ["Sb", 0.375, 0.375, 0.1307], ["Sb", 0.125, 0.625, 0.1307], ["Sb", 0.375, 0.875, 0.1307], ["Sb", 0.625, 0.125, 0.1307], ["Sb", 0.875, 0.375, 0.1307], ["Sb", 0.625, 0.625, 0.1307], ["Sb", 0.875, 0.875, 0.1307], ["Ga", 0.001, 0.0029, 0.0864], ["Ga", 0.243, 0.2551, 0.0861], ["Ga", 0.0053, 0.4952, 0.0864], ["Ga", 0.2494, 0.7494, 0.0887], ["Ga", 0.5074, 0.9956, 0.0847], ["Ga", 0.7569, 0.2415, 0.0852], ["Ga", 0.5061, 0.4928, 0.0879], ["Ga", 0.7438, 0.7592, 0.0874], ["Sb", 0.1267, 0.3758, 0.0369], ["Sb", 0.3758, 0.1303, 0.0434], ["Sb", 0.1286, 0.8738, 0.0427], ["Sb", 0.3774, 0.6243, 0.0488], ["Sb", 0.6321, 0.3709, 0.0427], ["Sb", 0.8889, 0.1255, 0.0386], ["Sb", 0.6365, 0.8828, 0.0357], ["Sb", 0.8717, 0.6275, 0.0494], ["Ga", 0.9839, 0.2737, 0.9898], ["Ga", 0.2745, 0.9818, 0.0029], ["Ga", 0.9805, 0.7629, 0.0054], ["Ga", 0.2802, 0.4929, 0.0002], ["Ga", 0.4832, 0.2708, 0.9998], ["Ga", 0.8089, 0.979, 0.9897], ["Ga", 0.5122, 0.7286, 0.0042], ["Ga", 0.7206, 0.5371, 0.005], ["O", 0.5839, 0.596, 0.9888], ["Mg", 0.334, 0.3999, 0.4972], ["O", 0.5468, 0.016, 0.7092], ["Mg", 0.1516, 0.9143, 0.5005], ["O", 0.7419, 0.6744, 0.5887], ["O", 0.0122, 0.658, 0.6068], ["O", 0.5263, 0.2002, 0.9544], ["Mg", 0.8281, 0.757, 0.7236], ["O", 0.1925, 0.1862, 0.7393], ["Mg", 0.7072, 0.0182, 0.9029], ["Mg", 0.7746, 0.0676, 0.7369], ["Ga", 0.9501, 0.5821, 0.8688], ["Ga", 0.59, 0.3019, 0.9213], ["Ga", 0.5642, 0.5264, 0.7494], ["Mg", 0.2234, 0.9515, 0.907], ["Mg", 0.8546, 0.4829, 0.7411], ["O", 0.9344, 0.7049, 0.5198], ["O", 0.2815, 0.616, 0.758], ["Ga", 0.7804, 0.7897, 0.8677], ["O", 0.2421, 0.6782, 0.6046], ["O", 0.0487, 0.1952, 0.8025], ["O", 0.7543, 0.7581, 0.8168], ["Mg", 0.7743, 0.4133, 0.8565], ["Ga", 0.6345, 0.7743, 0.7834], ["O", 0.8716, 0.3995, 0.6973], ["O", 0.79, 0.9358, 0.8607], ["Mg", 0.2309, 0.5378, 0.5744], ["O", 0.9437, 0.3501, 0.5386], ["Ga", 0.9493, 0.2636, 0.8329], ["Mg", 0.557, 0.9753, 0.8471], ["O", 0.8562, 0.3475, 0.9797], ["O", 0.4977, 0.6453, 0.6095], ["Mg", 0.4367, 0.2892, 0.7799], ["O", 0.6515, 0.1601, 0.5976], ["Mg", 0.7783, 0.6949, 0.533], ["Mg", 0.0781, 0.3935, 0.5098], ["O", 0.4606, 0.4126, 0.4654], ["O", 0.6924, 0.4442, 0.7604], ["Ga", 0.6203, 0.5447, 0.5051], ["O", 0.3708, 0.4952, 0.6528], ["O", 0.5992, 0.8264, 0.6589], ["O", 0.3128, 0.8131, 0.8045], ["Mg", 0.1773, 0.1815, 0.9183], ["O", 0.0296, 0.9006, 0.8232], ["O", 0.3552, 0.5432, 0.8394], ["O", 0.0484, 0.9882, 0.7319], ["Mg", 0.3989, 0.3265, 0.6557], ["Mg", 0.8832, 0.8365, 0.4921], ["O", 0.5903, 0.6731, 0.5299], ["O", 0.3288, 0.2627, 0.8198], ["O", 0.604, 0.1605, 0.4621], ["O", 0.739, 0.7698, 0.4794], ["O", 0.1602, 0.6104, 0.6785], ["Mg", 0.7994, 0.0841, 0.8342], ["O", 0.1246, 0.6346, 0.4534], ["O", 0.1569, 0.4394, 0.6133], ["Ga", 0.327, 0.1458, 0.8516], ["O", 0.4602, 0.7986, 0.7355], ["O", 0.0888, 0.5676, 0.89], ["O", 0.4681, 0.3302, 0.6056], ["Mg", 0.7231, 0.5862, 0.8071], ["O", 0.3655, 0.5004, 0.5459], ["O", 0.8724, 0.5503, 0.8247], ["O", 0.8702, 0.8431, 0.9809], ["Mg", 0.2537, 0.8255, 0.5728], ["Mg", 0.7999, 0.4084, 0.648], ["Mg", 0.8599, 0.6548, 0.6248], ["O", 0.576, 0.6357, 0.787], ["O", 0.5097, 0.9359, 0.4862], ["O", 0.8219, 0.7459, 0.6679], ["Ga", 0.8569, 0.4216, 0.5015], ["O", 0.4584, 0.7522, 0.9572], ["Ga", 0.3154, 0.9622, 0.8088], ["Ga", 0.4561, 0.3806, 0.5584], ["Mg", 0.0832, 0.6546, 0.5072], ["O", 0.6546, 0.4287, 0.6246], ["Ga", 0.3228, 0.7571, 0.7548], ["Mg", 0.0719, 0.4891, 0.8104], ["Ga", 0.5968, 0.2355, 0.852], ["Ga", 0.2355, 0.8732, 0.6837], ["Mg", 0.5022, 0.5807, 0.8611], ["O", 0.5723, 0.9065, 0.7958], ["O", 0.3585, 0.8047, 0.6654], ["O", 0.7675, 0.5265, 0.5223], ["O", 0.1094, 0.5238, 0.5401], ["O", 0.9397, 0.7898, 0.7633], ["O", 0.8165, 0.9516, 0.7004], ["Mg", 0.1534, 0.5365, 0.7337], ["Ga", 0.9374, 0.6479, 0.7839], ["O", 0.4221, 0.0365, 0.8352], ["Mg", 0.81, 0.1247, 0.616], ["O", 0.2307, 0.184, 0.5825], ["O", 0.0393, 0.2149, 0.9462], ["O", 0.8505, 0.0367, 0.7847], ["O", 0.6536, 0.0985, 0.8545], ["Ga", 0.5712, 0.7416, 0.7023], ["O", 0.2739, 0.2331, 0.6578], ["Ga", 0.5847, 0.0224, 0.5976], ["O", 0.0945, 0.0415, 0.9012], ["Mg", 0.3539, 0.3929, 0.8794], ["O", 0.7059, 0.7349, 0.9088], ["Ga", 0.174, 0.2671, 0.6956], ["O", 0.6758, 0.8008, 0.7342], ["O", 0.2225, 0.3204, 0.8964], ["O", 0.9794, 0.0466, 0.6443], ["Mg", 0.6091, 0.7597, 0.6007], ["O", 0.7006, 0.2942, 0.8852], ["Mg", 0.2871, 0.1602, 0.5331], ["Ga", 0.4991, 0.9417, 0.7515], ["O", 0.8067, 0.6254, 0.7558], ["Mg", 0.1579, 0.2739, 0.6174], ["O", 0.2133, 0.057, 0.8268], ["Ga", 0.5518, 0.1698, 0.7106], ["Mg", 0.6232, 0.8519, 0.5176], ["Mg", 0.729, 0.5115, 0.5803], ["O", 0.5616, 0.5909, 0.7], ["Mg", 0.9928, 0.1079, 0.7621], ["O", 0.9747, 0.461, 0.4728], ["Mg", 0.8577, 0.7283, 0.9412], ["O", 0.4432, 0.7249, 0.8795], ["Mg", 0.5456, 0.801, 0.9147], ["O", 0.0539, 0.6603, 0.8225], ["O", 0.1038, 0.8374, 0.6589], ["Ga", 0.3723, 0.8919, 0.5038], ["O", 0.4823, 0.2866, 0.882], ["Ga", 0.8371, 0.9523, 0.5729], ["Mg", 0.9526, 0.1027, 0.9188], ["O", 0.8541, 0.4921, 0.8982], ["O", 0.1089, 0.1233, 0.4563], ["O", 0.8661, 0.4956, 0.6097], ["O", 0.4465, 0.4437, 0.7647], ["Mg", 0.8746, 0.8876, 0.8034], ["O", 0.7847, 0.29, 0.487], ["O", 0.2099, 0.9521, 0.6057], ["Mg", 0.3654, 0.6676, 0.6396], ["O", 0.5856, 0.4169, 0.5327], ["O", 0.7975, 0.5804, 0.9607], ["O", 0.0383, 0.456, 0.9511], ["Mg", 0.2997, 0.0846, 0.6212], ["Mg", 0.7036, 0.5598, 0.9118], ["O", 0.2075, 0.8239, 0.7325], ["O", 0.4208, 0.2013, 0.7339], ["Mg", 0.4565, 0.9352, 0.6652], ["O", 0.1988, 0.4263, 0.786], ["Ga", 0.5032, 0.4964, 0.9587], ["O", 0.9633, 0.8885, 0.5899], ["O", 0.815, 0.0402, 0.9418], ["O", 0.1383, 0.7891, 0.5363], ["O", 0.8099, 0.2983, 0.8121], ["Ga", 0.0658, 0.7833, 0.8545], ["Mg", 0.3117, 0.7178, 0.8486], ["O", 0.2018, 0.4103, 0.7039], ["O", 0.8126, 0.2512, 0.6453], ["Ga", 0.2197, 0.4839, 0.659], ["O", 0.9227, 0.7355, 0.8815], ["O", 0.6193, 0.5813, 0.4534], ["Ga", 0.3102, 0.0992, 0.7252], ["O", 0.3158, 0.9657, 0.9551], ["O", 0.7479, 0.9699, 0.6194], ["O", 0.2808, 0.0053, 0.518], ["Mg", 0.5402, 0.2904, 0.4911], ["Ga", 0.3271, 0.5051, 0.7897], ["Mg", 0.0068, 0.7616, 0.5639], ["Mg", 0.0089, 0.4959, 0.5858], ["O", 0.4097, 0.2725, 0.5243], ["O", 0.9225, 0.1428, 0.8634], ["O", 0.2455, 0.5856, 0.9582], ["O", 0.5764, 0.2769, 0.8038], ["O", 0.0131, 0.3876, 0.8498], ["Ga", 0.9559, 0.0146, 0.6932], ["O", 0.0027, 0.9291, 0.4778], ["O", 0.2987, 0.0132, 0.6824], ["Mg", 0.0907, 0.4003, 0.8992], ["Ga", 0.8883, 0.46, 0.9494], ["O", 0.7836, 0.8727, 0.5353], ["Mg", 0.5341, 0.524, 0.6447], ["O", 0.5851, 0.897, 0.5712], ["Ga", 0.9174, 0.2636, 0.6825], ["O", 0.4056, 0.4044, 0.9842], ["O", 0.6567, 0.5328, 0.8575], ["O", 0.0565, 0.2634, 0.6636], ["O", 0.013, 0.6983, 0.9589], ["O", 0.204, 0.3141, 0.4885], ["O", 0.2691, 0.8358, 0.4689], ["Ga", 0.069, 0.9485, 0.6204], ["O", 0.5445, 0.2662, 0.6716], ["O", 0.4357, 0.521, 0.9126], ["Mg", 0.1902, 0.2641, 0.7908], ["Ga", 0.1027, 0.5914, 0.9424], ["Ga", 0.1222, 0.6978, 0.6386], ["Mg", 0.4424, 0.059, 0.9307], ["O", 0.4593, 0.0385, 0.624], ["O", 0.3595, 0.9949, 0.7598], ["Mg", 0.8661, 0.2133, 0.5301], ["Mg", 0.3629, 0.6615, 0.9272], ["O", 0.197, 0.8033, 0.8791], ["O", 0.0088, 0.5307, 0.7595], ["O", 0.3814, 0.7908, 0.5423], ["Ga", 0.7498, 0.8757, 0.6607], ["O", 0.9075, 0.1513, 0.7172], ["O", 0.6771, 0.1915, 0.7395], ["Mg", 0.0629, 0.0509, 0.846], ["Mg", 0.079, 0.8634, 0.7621], ["O", 0.3128, 0.1022, 0.9008], ["O", 0.5571, 0.9583, 0.9055], ["Ga", 0.6044, 0.2806, 0.6233], ["Ga", 0.6982, 0.3001, 0.7752], ["O", 0.8606, 0.0974, 0.5644], ["Mg", 0.4476, 0.653, 0.5543], ["O", 0.6288, 0.4325, 0.9418]]}, "definitions": "The barrier for holes is the channel's valence edge less the insulator's, and that for electrons is the insulator's conduction edge less the channel's. By our own rule, the glass's valence edge passes over one filled level for every 20 anions, which in oxides usually puts it 0.2 to 0.7 eV under the highest, and with nitrogen can put it further. Its conduction edge passes over up to as many empty levels that are spread over fewer than ten atoms.", "run_times": ["r²SCAN and HSE06 on the channel's crystal in our DFT code (8 atoms): 64 s on 16 vCPUs (AMD EPYC).", "melt, quench and vibrations of the glass with PET-MAD, 6 runs (132 atoms): 2,598 to 3,046 s each on 4 vCPUs (AMD EPYC).", "r²SCAN relaxation of the glass in our DFT code, 6 runs (132 atoms): 172 to 951 s each on 16 vCPUs (AMD EPYC, Intel Xeon).", "levels of the glass in our DFT code, once with HSE06 and twice with dielectric-dependent PBE0, 6 runs (132 atoms): 370 to 1,791 s each on 16 vCPUs (AMD EPYC, Intel Xeon).", "melt and quench of the insulator on the channel with PET-MAD, 10 runs (298 atoms): 902 to 1,756 s each on 16 vCPUs (AMD EPYC, Intel Xeon).", "r²SCAN relaxation of the stack in our DFT code, 10 runs (298 atoms): 430 to 1,107 s each on 16 vCPUs (AMD EPYC, Intel Xeon)."]}